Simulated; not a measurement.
{"formula": "SeS", "space_group": "Fddd", "property": "electric field gradients and quadrupole couplings", "method": {"name": "r²SCAN+rVV10", "program": "dft", "known_error": "In our tests on 74 crystals, 83 quadrupole couplings of various elements lay typically 10% from the measured ones, and within 25% four times in five, though small ones can be far off."}, "notes": ["The gradients are for atoms at rest. Vzz is the tensor's principal value of largest size. A coupling is the size of eQVzz/h, for the isotope's tabulated quadrupole moment Q (Stone, IAEA, INDC(NDS)-0833, 2021).", "The remaining notes are on the crystal's structure and ground state.", "The gap in r²SCAN+rVV10 is typically 20 to 30% too narrow, by our tests."], "values": {"sites": {"Se": {"Vzz_1e21_V_per_m2": -62.4, "asymmetry": 0.48}, "S": {"Vzz_1e21_V_per_m2": -25.2, "asymmetry": 0.61, "Vzz_axis": "at 87° to its shortest bond (to Se)", "isotope": "33S", "quadrupole_coupling_size_MHz": 42.3, "highest_NQR_line_MHz": 22.4}}}, "structure": {"origin_choice": 2, "cell": {"a": 5.032, "b": 11.801, "c": 19.114}, "sites": [["Se", "16g", 0.125, 0.125, 0.3066], ["S", "16f", 0.125, 0.2699, 0.125]], "relaxed_in": "r²SCAN+rVV10", "starting_structure": "a calculated one from the Alexandria database"}, "ground_state": {"method": "r²SCAN+rVV10", "program": "dft", "energy_above_hull_meV_per_atom": 134, "magnetic_order": "none"}, "notes_on_the_results": {"notes": ["By Löwdin's projections, S's p orbital along the axis of Vzz holds 1.84 electrons, and the two across it 1.18 each on average. These counts move charge from anions to cations, so they compare only between sites with like neighbours, and to about 0.03 electron. In our tests such counts followed large changes of a gradient, but not always those of about 10%.", "The remaining notes are on the crystal's structure and ground state.", "Another structure of this formula, one built by analogy with a form of TeSe, in space group P1, lies 92 meV per atom below the crystal."]}, "run_times": {"this_property": ["r²SCAN+rVV10 single point with electric field gradients (8 atoms, 160 k-points): 28 s on 4 vCPUs (AMD EPYC).", "r²SCAN+rVV10 single point (8 atoms, 160 k-points): 33 s on 4 vCPUs (AMD EPYC).", "Together these used 4.1 vCPU-minutes."]}}